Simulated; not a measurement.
{"formula": "Rb3Pu3VS8", "space_group": "R-3m", "property": "magnetic ground state among collinear orders", "method": {"name": "r²SCAN+rVV10", "program": "dft", "known_error": "On compounds of Ce, Yb and the actinides in our tests, it told rightly whether a magnet has a net moment or is an antiferromagnet in 29 of 41, and gave moments to 30 of 43 that have no magnetic order."}, "notes": ["The moments are spins alone, and a site's is that within a sphere whose radius is about 0.4 of its atom's shortest bond.", "A label such as S1 counts that element's sites, in the structure's order.", "The values with spin–orbit coupling rest on a further run, with no atom moved and the spins started along c. All the others leave it out. A small change in an actinide's spin doesn't show that the coupling matters little.", "The polarisation is averaged over about 0.1 eV.", "A partly filled 5f shell has several states in r²SCAN, and a calculation can end in one that is up to 0.1 eV per atom above the lowest, with another gap and another ranking of the magnetic orders.", "The moments on plutonium are the spins alone, without the orbital moment, which opposes the spin and is usually as large or larger. The real moments on plutonium, and their order, may be quite different, or they may vanish. With five 5f electrons plutonium's real moment is about 1 μB at most, and with six it is zero, so a larger spin here doesn't mean a larger real moment.", "Without a U, r²SCAN+rVV10 can turn an insulating sulfide or selenide with moments into a metal, as r²SCAN did GaV₄S₈ in our tests, though most such metals had no gap in HSE06 either.", "r²SCAN+rVV10 can give a metal moments that are too large, or that the real one lacks, and can choose the wrong order."], "caution": "Some of these results are doubtful; see the notes after them.", "structure": {"cell": {"a": 7.952, "c": 23.102}, "sites": [["Rb", "9d", 0.5, 0, 0.5], ["Pu", "9e", 0.5, 0, 0], ["V", "3a", 0, 0, 0], ["S", "6c", 0, 0, 0.2675], ["S", "18h", 0.1541, 0.8459, 0.0594]], "relaxed_in": "r²SCAN+rVV10", "starting_structure": "a calculated one from the Alexandria database"}, "values": {"magnetic_order": "ferromagnetic", "kind_of_order_is_decided_in_this_method": false, "net_moment_μB_per_formula_unit": 16.0, "magnetisation_T": 0.44, "site_moments_μB": {"Pu": 4.51, "V": 1.83, "S1": -0.08, "S2": -0.08}, "spin_polarisation_at_fermi_level_percent": 100, "whole_band_gap_of_the_insulating_spin_eV": 2.73, "with_spin_orbit": {"sizes_of_spin_moments_μB": {"Pu": 4.31, "V": 1.87}, "net_spin_moment_μB_per_formula_unit": 15.56}, "without_it_on_the_same_k_points": {"sizes_of_spin_moments_μB": {"Pu": 4.51, "V": 1.83}, "net_spin_moment_μB_per_formula_unit": 16.0}, "list_of_orders": [{"order": "parallel spins", "energy_meV_per_magnetic_atom": 0}, {"order": "spins opposed in none of the Pu–Pu pairs at 3.98 Å, none of the Pu–V pairs at 3.98 Å and all of the Pu–Pu pairs at 8.04 Å", "energy_meV_per_magnetic_atom": 0.1}, {"order": "spins opposed in 1/3 of the Pu–Pu pairs at 3.98 Å, 1/3 of the Pu–V pairs at 3.98 Å and 5/6 of the Pu–Pu pairs at 8.04 Å", "energy_meV_per_magnetic_atom": 29}]}, "ground_state": {"method": "r²SCAN+rVV10", "program": "dft", "energy_above_hull_meV_per_atom": 52}, "notes_on_the_results": {"notes": ["By their coarse meshes of k-points, the list's energies can be several meV off.", "The magnetic order is undecided, since the lowest states are too close to rank with confidence. One of them has opposed spins and no net moment, and the values are for another.", "This is the lowest state found from ten collinear starts. The list's distances and energies, per Pu or V atom, are from rougher runs with fewer k-points, on the structure relaxed from parallel spins. With the full k-points, and relaxed only where that promised a gain, the best other state lies 0.2 meV per Pu or V atom higher. The list leaves out further states, from +29 up.", "The V ions lie on a symmetry axis and, by a rough count from the net moment, may have their d level partly filled, and no run started from a Jahn–Teller distortion that alternates from ion to ion. So r²SCAN+rVV10 could have missed a gap that needs such a distortion, or an order of the orbitals or charges.", "It is a half-metal, with its gap in the minority spin. r²SCAN puts the filled 5f levels of plutonium too high and the empty ones too low, which can close a gap, and then makes its magnetic order and spin polarisation unreliable.", "Spin–orbit coupling takes the ground state's density of states at the Fermi level from 0.50 to 0.68 per eV per atom. So large a change may come from a sharp peak, and is then unreliable."]}}